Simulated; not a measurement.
{"title": "HI turning OH into H₂O, on hydroxylated monoclinic HfO₂(-111), with 2.3 terminal OH and 2.3 bridging OH per nm²", "sort": "an anion's removal by an acid", "process": "chemical etching, by neutral molecules or atoms in a vacuum, with no ions, light or solvent", "equation": "*Hf + *OH + HI(g) → *Hf–I + H₂O(g)", "notation": "A star marks an atom that is bound to the rest of the solid, a dot a dangling bond, and (g) one molecule or atom in the gas.", "surface": "hydroxylated monoclinic HfO₂(-111), with 2.3 terminal OH and 2.3 bridging OH per nm².", "molecules": ["HI, hydrogen iodide"], "series": [{"series": "A molecule parts over two of the surface's atoms (the proton's relay: none; the surface: hydroxylated monoclinic HfO₂(-111), with 2.3 terminal OH and 2.3 bridging OH per nm²; the atoms to which its halves are drawn: Hf and OH)", "what_changes": "the etchant", "here": "HI"}, {"series": "A molecule parts over two of the surface's atoms (the etchant: HI; the proton's relay: none; the atoms to which its halves are drawn: a cation and OH)", "what_changes": "the surface and its site", "here": "hydroxylated monoclinic HfO₂(-111), with 2.3 terminal OH and 2.3 bridging OH per nm²; Hf and OH"}], "method": {"slab": "The slab was cut from the bulk crystal, with 3 trilayers, of which the lowest is held. Water was split on it, at places that were sought with the learned potential PET-MAD and ranked in r²SCAN+rVV10. Its back has the same ending, which is held too. For this record DFT relaxed all but the 45 held atoms of the slab's 126 (Hf₃₆H₁₂O₇₈), in a periodic cell of 11.87 by 12.09 Å at 114° (1.31 nm²) that is 27.5 Å high.", "dft": "Plane-wave PAW DFT, with a cutoff of 540 eV (around which the plane waves fade out), the Γ point alone, Gaussian smearing of 0.01 eV and a dipole correction. Each gas is one molecule in a box, at the same cutoff. Structures were converged on r²SCAN+rVV10's own forces, to 0.03 eV/Å unless a doubt says otherwise, by our optimiser, in which a learned potential only chooses the next point. Each energy is then a single point with a search for lower electronic states, magnetic ones included. The values in HSE06-D3(BJ), rev-vdW-DF2, RPBE and ωB97M-V are such single points on r²SCAN+rVV10's structures, and not those methods' own minima or saddles. RPBE has no dispersion term, so can put a state that dispersion binds, as it does a large adsorbed molecule, far too high.", "search": "Paths were searched with the potential PET-MAD (PET-MAD-S 1.6, learned from r²SCAN without spin), with D3(BJ) added. From 9 choices of reacting atoms it relaxed 162 poses with the bonds half made, tried to climb from 16 of them to saddles, and drove the bonds from 16 other starts, and found 17 paths, repeats included. The choices were of these sorts: over two bonded atoms; over two atoms that aren't bonded. One of the lowest paths was then tried in DFT. A lower path, or another reaction altogether, may exist. Any barrier between the gas and the path's start wasn't searched for in DFT. Beside those counts, a second search from 30 new starts, with another learned potential, offered DFT two further paths.", "zero_point_terms": "They are harmonic, from the vibrations of 13 atoms at and around the reacting bonds, with all the others held."}, "known_errors": ["This sort of step hasn't been checked against measurements. Where 17 saddles from the same search were set against experiments, mostly for small molecules on silicon and metals, r²SCAN+rVV10's energy from the gas was off by 0.38 eV on average (70% of their mean size), and too low in 16.", "In a random 44 steps with a whole barrier, a harder search from another seed moved that by a mean 0.04 eV (3%), and lowered no highest saddle by over 0.05 eV, but in two it found only a barrier 0.3 or 0.5 eV (5 or 48%) higher. Of eight with a partial or stray path, it lowered one by 1.05 eV (75% of those barriers' mean). Of 11 with no barrier, it gave a saddle in one. ", "Energies are electronic ones, extrapolated to no smearing, with no zero-point, thermal or entropy terms and no spin–orbit coupling. They hold for this slab and coverage, and the slab's size wasn't varied for this case."], "doubts": ["A terminal OH can lean over to bridge two Hf at almost no change of energy, so an adsorbate can move it. On the like face of ZrO₂ every OH is bridging."], "reacting_bonds": {"mechanism_searched": "The molecule's I goes to Hf. Its H goes to OH, which leaves as H₂O.", "site_and_mechanism": "over two atoms that aren't bonded", "bonds_to_form": ["Hf106–I127", "O123–H128"], "bonds_to_break": ["I127–H128"], "bonds_free_to_break_or_stay": ["O123–Hf99"]}, "outcome": "No barrier was found along this path. DFT followed it downhill to the reacted state. It starts 0.24 eV below the reactants apart, with the gas's nearest atom 2.4 Å from one of the surface's. The gas can also stay whole, as the adsorbed complex, and the barrier from that is unknown. The step's largest rise is from the path's end to the products apart.", "values": [{"quantity": "barrier from the path's start to its end", "definition": "No saddle was found, in r²SCAN+rVV10. The other methods didn't test that.", "eV": {"r²SCAN+rVV10": 0.0}}, {"quantity": "largest rise", "definition": "Each method's own largest rise from one state to a later one, between the reactants and the products, among the states that it calculated. In r²SCAN+rVV10 it's from the path's end to the products apart. In r²SCAN+rVV10 its surface after the step lies 0.24 eV above the lowest product found, so a better way to the gas may need up to that much less.", "eV": {"r²SCAN+rVV10": 1.25, "HSE06-D3(BJ)": 1.15, "rev-vdW-DF2": 1.08, "RPBE": 0.48, "ωB97M-V": 1.2}, "agreement": "The slab's 4 methods with dispersion span 0.17 eV, or 14% of r²SCAN+rVV10's value.", "zero_point_term_to_add_eV": {"r²SCAN+rVV10": -0.13}}, {"quantity": "adsorption energy", "definition": "The energy of the adsorbed complex less that of the reactants apart. It's negative where the gas binds, before it reacts. Only places near the reacting sites were searched.", "eV": {"r²SCAN+rVV10": -0.56, "HSE06-D3(BJ)": -0.65, "rev-vdW-DF2": -0.46, "RPBE": 0.07, "ωB97M-V": -0.58}, "agreement": "The slab's 4 methods with dispersion agree on the sign, and span 0.19 eV, or 34% of r²SCAN+rVV10's value. RPBE, without dispersion, has the opposite sign to r²SCAN+rVV10.", "zero_point_term_to_add_eV": {"r²SCAN+rVV10": 0.05}}, {"quantity": "reaction energy", "definition": "The energy of the products apart less that of the reactants apart. It's negative where the step releases energy. The surface after was relaxed from this path's end, and may not be in its lowest form.", "eV": {"r²SCAN+rVV10": -0.43, "HSE06-D3(BJ)": -0.69, "rev-vdW-DF2": -0.34, "RPBE": -0.36, "ωB97M-V": -0.48}, "agreement": "The slab's 4 methods with dispersion agree on the sign, and span 0.35 eV, or 81% of r²SCAN+rVV10's value. RPBE, without dispersion, has the same sign as r²SCAN+rVV10.", "zero_point_term_to_add_eV": {"r²SCAN+rVV10": 0.06}}, {"quantity": "reaction energy to the lowest product found", "definition": "The same equation's energy, to the lowest product found, which was built from another halogen's product of this step, and relaxed by DFT. No path to that product was calculated. This case's series take this value. Its route or site: over two atoms that aren't bonded. In it Hf92 is bonded to O104, O112, O73, O82, O121, O88 and O86; Hf97 is bonded to O95, O88, O105, O85, O109, O78 and I127; Hf108 is bonded to O82, O87, O110, O95, O121, O113 and O123; I127 is bonded to Hf97. The lowest product also has Hf92–O121, Hf106–O122, Hf108–O121 and Hf108–O123 formed, and Hf97–O121 parted, which its energy includes. r²SCAN+rVV10 chose that product, and in RPBE the record's other one is lower.", "eV": {"r²SCAN+rVV10": -0.67, "HSE06-D3(BJ)": -0.83, "rev-vdW-DF2": -0.5, "RPBE": -0.26, "ωB97M-V": -0.84}, "agreement": "The slab's 4 methods with dispersion agree on the sign, and span 0.34 eV, or 51% of r²SCAN+rVV10's value. RPBE, without dispersion, has the same sign as r²SCAN+rVV10."}, {"quantity": "reaction energy before anything leaves", "definition": "The energy of the path's end less that of the reactants apart.", "eV": {"r²SCAN+rVV10": -1.68, "HSE06-D3(BJ)": -1.84, "rev-vdW-DF2": -1.43, "RPBE": -0.84, "ωB97M-V": -1.68}, "agreement": "The slab's 4 methods with dispersion agree on the sign, and span 0.41 eV, or 24% of r²SCAN+rVV10's value. RPBE, without dispersion, has the same sign as r²SCAN+rVV10.", "zero_point_term_to_add_eV": {"r²SCAN+rVV10": 0.2}}, {"quantity": "desorption energy of what leaves", "definition": "The energy of the products apart less that of the path's end. It includes the surface's relaxation afterwards, and no barrier to it was searched for. In r²SCAN+rVV10 its surface after the step lies 0.24 eV above the lowest product found, so a better way to the gas may need up to that much less.", "eV": {"r²SCAN+rVV10": 1.25, "HSE06-D3(BJ)": 1.15, "rev-vdW-DF2": 1.08, "RPBE": 0.48, "ωB97M-V": 1.2}, "agreement": "The slab's 4 methods with dispersion agree on the sign, and span 0.17 eV, or 14% of r²SCAN+rVV10's value. RPBE, without dispersion, has the same sign as r²SCAN+rVV10.", "zero_point_term_to_add_eV": {"r²SCAN+rVV10": -0.13}}], "states": {"about": "All of these are r²SCAN+rVV10's, unless a key names another method. An atom's number is its place in the cell, and a bonded neighbour is any atom within about 1.3 times the sum of the covalent radii, which at a saddle can be a mere contact. Energies count from the surface before the step, with any arriving gas far away. Stiff vibrations are the harmonic ones above 1300 cm⁻¹, of the atoms around the reacting bonds alone. A slab's gap and edges are those of the whole thin slab at its k-points, surface states and underside included, so they aren't the material's own. Where a molecule has no bound empty level, its LUMO is a state of its box. The dipole is the whole cell's, and is positive where its positive end is on top.", "in_order": [{"state": "the surface before the step", "is": "a minimum", "lengths_Å": {"O123–Hf99": 2.03}, "stiff_vibrations_per_cm": [3171, 3840], "bonded_neighbours_Å": {"Hf99": "O123 2.03, O94 2.07, O90 2.12, O103 2.15, O110 2.19, O87 2.19, O76 2.33", "Hf106": "O84 1.99, O94 2.05, O117 2.12, O86 2.13, O111 2.15, O112 2.23", "O123": "H126 0.96, Hf99 2.03"}, "bader_charges_e": {"Hf99": 2.72, "Hf106": 2.72, "O123": -1.25}, "gap_eV": {"r²SCAN+rVV10": 4.86, "HSE06-D3(BJ)": 5.98}, "band_edges_from_the_vacuum_eV": {"r²SCAN+rVV10": {"highest_filled": -7.01, "lowest_empty": -2.15}, "HSE06-D3(BJ)": {"highest_filled": -7.74, "lowest_empty": -1.76}}, "dipole_e_Å": 0.01}, {"state": "the arriving gas", "is": "a molecule of HI", "lengths_Å": {"I127–H128": 1.61}, "stiff_vibrations_per_cm": [2322], "bonded_neighbours_Å": {"I127": "H128 1.61", "H128": "I127 1.61"}, "bader_charges_e": {"I127": 0.06, "H128": -0.06}, "homo_lumo_gap_eV": {"r²SCAN+rVV10": 5.62, "HSE06-D3(BJ)": 6.19}}, {"state": "the adsorbed complex", "is": "a minimum off the path, the lowest that was found with the gas whole, which may lie at another site", "energy_eV": -0.56, "lengths_Å": {"I127–H128": 1.63, "I127–Hf100": 3.34, "I127–O123": 2.9}, "stiff_vibrations_per_cm": [2226, 3358, 3821], "bonded_neighbours_Å": {"Hf100": "O79 2.00, O103 2.11, O112 2.13, O94 2.13, O109 2.16, O88 2.25, I127 3.34", "O123": "H126 0.96, Hf99 2.06", "I127": "H128 1.63, Hf100 3.34", "H128": "I127 1.63"}, "bader_charges_e": {"Hf100": 2.69, "O123": -1.26, "I127": 0.13, "H128": -0.1, "sum over the atoms from the gas": 0.03}, "gap_eV": {"r²SCAN+rVV10": 4.84, "HSE06-D3(BJ)": 5.8}, "dipole_e_Å": 0.09, "other_bonds_since_the_reactants": "Hf100–I127 formed"}, {"state": "the path's start", "is": "no minimum, but the point from which DFT's free relaxation began, as the potential's search placed it", "energy_eV": -0.24, "lengths_Å": {"Hf106–I127": 4.91, "O123–H128": 2.42, "I127–H128": 1.62, "O123–Hf99": 2.05}}, {"state": "the path's end", "is": "a minimum", "energy_eV": -1.68, "lengths_Å": {"Hf106–I127": 2.94, "O123–H128": 1.0, "I127–H128": 3.53, "O123–Hf99": 2.25}, "stiff_vibrations_per_cm": [1633, 3155, 3732, 3790], "bonded_neighbours_Å": {"Hf99": "O94 2.06, O90 2.11, O103 2.12, O87 2.16, O110 2.16, O76 2.19, O123 2.25", "Hf106": "O94 2.07, O84 2.10, O86 2.13, O111 2.19, O112 2.21, O117 2.25, I127 2.94", "O123": "H126 0.96, H128 1.00, Hf99 2.25", "I127": "Hf106 2.94", "H128": "O123 1.00"}, "bader_charges_e": {"Hf99": 2.72, "Hf106": 2.67, "O123": -1.24, "I127": -0.66, "H128": 0.65}, "gap_eV": {"r²SCAN+rVV10": 3.57, "HSE06-D3(BJ)": 4.36}, "dipole_e_Å": -0.3}, {"state": "the surface after the step", "is": "a minimum", "lengths_Å": {"Hf106–I127": 2.92}, "stiff_vibrations_per_cm": [3808], "bonded_neighbours_Å": {"Hf99": "O94 2.03, O110 2.09, O76 2.09, O90 2.10, O103 2.13, O87 2.15", "Hf106": "O84 2.10, O94 2.12, O86 2.18, O117 2.18, O111 2.19, O112 2.20, I127 2.92", "I127": "Hf106 2.92"}, "bader_charges_e": {"Hf99": 2.69, "Hf106": 2.68, "I127": -0.66}, "gap_eV": {"r²SCAN+rVV10": 3.45, "HSE06-D3(BJ)": 4.23}, "band_edges_from_the_vacuum_eV": {"r²SCAN+rVV10": {"highest_filled": -6.21, "lowest_empty": -2.76}, "HSE06-D3(BJ)": {"highest_filled": -6.61, "lowest_empty": -2.38}}, "dipole_e_Å": -0.44}, {"state": "the leaving gas", "is": "a molecule of H₂O", "lengths_Å": {"O123–H128": 0.96}, "stiff_vibrations_per_cm": [1642, 3809, 3913], "bonded_neighbours_Å": {"O123": "H128 0.96, H126 0.96", "H128": "O123 0.96"}, "bader_charges_e": {"O123": -1.14, "H128": 0.57}, "homo_lumo_gap_eV": {"r²SCAN+rVV10": 7.22, "HSE06-D3(BJ)": 7.97}}]}, "structures": {"about": "Positions in Å of the reacting groups and the atoms that hold them, with the vacuum along +z. The minima and saddles are r²SCAN+rVV10's. The slab is periodic in its plane, so two bonded atoms may be printed a cell apart.", "the path's start": "O76 1.63 5.63 12.51; O84 -0.28 2.54 13.59; O86 -3.07 3.52 13.93; O87 3.20 7.20 13.93; O90 2.42 3.66 14.09; O94 -0.01 5.07 14.78; Hf99 1.98 5.60 14.82; O103 0.90 7.45 15.01; Hf106 -1.26 3.46 15.05; O110 4.06 5.24 15.42; O111 -2.21 1.56 15.41; O112 -2.35 5.34 15.57; O117 0.42 2.70 16.11; O123 1.73 5.04 16.78; H126 2.56 4.98 17.25; I127 -0.71 4.50 19.82; H128 0.53 4.92 18.87", "the path's end": "O76 1.63 5.63 12.55; O84 -0.25 2.58 13.63; O86 -3.07 3.54 13.97; O87 3.20 7.21 13.90; O90 2.43 3.65 14.08; O94 0.02 5.06 14.88; Hf99 1.99 5.62 14.70; O103 0.93 7.43 15.03; Hf106 -1.32 3.51 15.18; O110 3.99 5.26 15.44; O111 -2.19 1.50 15.27; O112 -2.36 5.43 15.49; O117 0.53 2.66 16.13; O123 1.75 4.93 16.83; H126 2.61 4.74 17.23; I127 -2.00 3.42 18.04; H128 1.24 4.08 16.78"}, "run_times": ["search for the step's paths with the learned potential PET-MAD and D3(BJ) (128 atoms): 3,190 s on 16 vCPUs (AMD EPYC).", "starts for a second search with the learned potential PET-MAD and D3(BJ) (128 atoms): 448 s on 8 vCPUs (AMD EPYC).", "searches for saddles and their ends with a learned potential, and not DFT (128 atoms): 71 s on one shared H100.", "single points on a second search's paths with the learned potential PET-MAD and D3(BJ) (128 atoms): 130 s on 4 vCPUs (Intel Xeon).", "r²SCAN+rVV10 relaxation, with the learned potential PET-MAD choosing the steps, 6 runs (125 to 128 atoms): 41 to 283 s each on 16 vCPUs (AMD EPYC, AMD EPYC 9755).", "r²SCAN+rVV10 single point, with a search for lower electronic states, 8 runs (125 to 128 atoms): 95 to 228 s each on 16 vCPUs (AMD EPYC, AMD EPYC 9755).", "r²SCAN+rVV10 relaxation of a molecule in the DFT code, with the learned potential PET-MAD choosing the steps, 2 runs (2 to 3 atoms): 12 to 24 s each on 8 vCPUs (AMD EPYC).", "r²SCAN+rVV10 single point of a molecule in the DFT code, with a search for lower electronic states, 2 runs (2 to 3 atoms): 15 to 20 s each on 8 vCPUs (AMD EPYC).", "r²SCAN+rVV10 search for saddles and their ends in the DFT code, with the learned potential PET-MAD choosing the steps (128 atoms): 320 s on 16 vCPUs (AMD EPYC).", "rev-vdW-DF2 single point, with a search for lower electronic states, 2 runs (125 to 126 atoms): 53 to 133 s each on 16 vCPUs (AMD EPYC, AMD EPYC 9755).", "RPBE single point, with a search for lower electronic states, 2 runs (125 to 126 atoms): 41 to 101 s each on 16 vCPUs (AMD EPYC, AMD EPYC 9755).", "HSE06-D3(BJ) single point, with a search for lower electronic states (125 atoms): 21 s on one H100.", "ωB97M-V single point, with a search for lower electronic states (125 atoms): 45 s on one H100.", "rev-vdW-DF2 single point of a molecule in the DFT code, with a search for lower electronic states, 2 runs (2 to 3 atoms): 14 to 15 s each on 8 vCPUs (AMD EPYC).", "RPBE single point of a molecule in the DFT code, with a search for lower electronic states, 2 runs (2 to 3 atoms): 9 to 11 s each on 8 vCPUs (AMD EPYC).", "HSE06-D3(BJ) single point of a molecule in the DFT code, with a search for lower electronic states, 2 runs (2 to 3 atoms): 14 to 17 s each on 8 vCPUs (AMD EPYC).", "ωB97M-V single point of a molecule in the DFT code, with a search for lower electronic states, 2 runs (2 to 3 atoms): 48 to 53 s each on 8 vCPUs (AMD EPYC).", "HSE06-D3(BJ) single point, with a search for lower electronic states (126 atoms): 23 s on one H200.", "ωB97M-V single point, with a search for lower electronic states (126 atoms): 50 s on one H200.", "rev-vdW-DF2 single points on 3 structures in the DFT code, with a search for lower electronic states (128 atoms): 234 s on 16 vCPUs (AMD EPYC).", "RPBE single points on 3 structures in the DFT code, with a search for lower electronic states (128 atoms): 227 s on 16 vCPUs (AMD EPYC).", "HSE06-D3(BJ) single points on 3 structures in the DFT code, with a search for lower electronic states (128 atoms): 61 s on one H100.", "ωB97M-V single points on 3 structures in the DFT code, with a search for lower electronic states (128 atoms): 150 s on one H100.", "r²SCAN+rVV10 force constants by finite differences in the DFT code, 4 runs (125 to 128 atoms): 535 to 1,273 s each on 16 vCPUs (AMD EPYC).", "r²SCAN+rVV10 force constants by finite differences in the DFT code, 2 runs (2 to 3 atoms): 31 to 55 s each on 8 vCPUs (AMD EPYC)."]}